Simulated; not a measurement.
{"formula": "PtVO4", "space_group": "I4_1md", "property": "effective masses", "method": {"name": "r²SCAN without spin–orbit coupling or phonons, as the bare bands' conductivity masses, averaged over each edge's carriers at 300 K", "program": "The DFT code and BoltzTraP2 26.3.1", "known_error": "We have no test on magnets or on bands as narrow as its electrons', whose masses depend strongly on the functional, and whose real carriers often hop as small polarons."}, "notes": ["A carrier's mass is the harmonic mean over directions.", "The distance to the next band is the least at one k-point, among the states within 0.1 eV of the edge.", "The masses are averaged over magnetic domains.", "Spin–orbit coupling on its heavy atoms can change the masses markedly.", "The moments are held in their order, which a real crystal may have lost at 300 K. Another order, even of nearly the same energy, can halve or double a heavy mass.", "The remaining notes are on the crystal's structure and ground state.", "r²SCAN can choose the wrong magnetic order, or give one to a crystal that really has none."], "caution": "Some of these results are doubtful; see the notes after them.", "values": {"electron_mass_mₑ": 3.1, "electron_masses_by_direction_mₑ": {"in the ab plane": 2.4, "along c": 7.8}, "electron_density_of_states_mass_mₑ": 5.9, "effective_density_of_conduction_states_at_300_K_per_cm3": 3.6e+20, "distance_to_the_next_conduction_band_of_its_spin_eV": 0.14, "hole_mass_mₑ": 3.0, "hole_masses_by_direction_mₑ": {"in the ab plane": 2.7, "along c": 3.5}, "hole_density_of_states_mass_mₑ": 6.7, "effective_density_of_valence_states_at_300_K_per_cm3": 4.4e+20, "distance_to_the_next_valence_band_of_its_spin_eV": 0.11}, "structure": {"cell": {"a": 6.37, "c": 6.118}, "sites": [["Pt", "4a", 0, 0, 0], ["V", "4a", 0, 0, 0.4966], ["O", "8b", 0, 0.3026, 0.5043], ["O", "8b", 0, 0.3102, 0.9894]], "relaxed_in": "r²SCAN", "starting_structure": "a calculated one from the Open Quantum Materials Database"}, "ground_state": {"method": "r²SCAN", "program": "dft", "energy_above_hull_meV_per_atom": 36, "magnetic_order": "antiferromagnetic"}, "notes_on_the_results": {"notes": ["The gap of these bands, 0.70 eV, is well under HSE06's, 2.08, but HSE06 can overstate the gaps of such compounds, so either may be the nearer.", "The magnetic cell is twice as large as the crystal's primitive cell. That folds the bands, so the next band can be the same one, brought from another wavevector.", "The remaining notes are on the crystal's structure and ground state.", "Without a U, the gap in r²SCAN of a compound with moments on an open d shell can be several times too narrow."]}, "run_times": {"this_property": ["r²SCAN single point with band energies, 6 runs (24 atoms, 180 k-points, spin-polarised): from 23 s (bands at 1 k-point) to 1.8 min (bands at 320 k-points) on 16 vCPUs (AMD EPYC), summing to 7.6 min.", "BoltzTraP2, band interpolation and Boltzmann transport (24 atoms, 14 bands, 599 irreducible k-points): 12 s on 4 vCPUs (AMD EPYC).", "Together these used 2.0 vCPU-hours."]}}